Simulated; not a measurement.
{"formula": "Co3Ga2Ge", "space_group": "Cmmm", "property": "dilute substitutional solute", "of": {"solute": "Pd"}, "method": {"name": "r²SCAN supercell, relaxed in a fixed cell and corrected for its strain", "program": "dft", "known_error": "In pure non-magnetic metals, plain r²SCAN missed 22 measured heats of solution by 0.13 eV on average and up to 0.5, 32 changes of volume by 0.6 Å³ and up to 3.8, with transition metals' the worst, and 18 bindings with a vacancy by 0.07 eV and up to 0.2, and all three heats at saturation were 0.3 to 0.7 eV too high; no compound was checked; no magnet was checked in this functional."}, "notes": ["One atom of Pd took the place of one of Co or Ge or Ga in a ferromagnetic supercell of 72 atoms that repeats every 10.3 Å, and the atoms were relaxed in the fixed cell. Each of four unlike sites was calculated.", "An element's sites are numbered in the order in which the structure lists them.", "The remaining notes are on the crystal's structure and ground state.", "r²SCAN puts the magnetic metals Cr, Fe and Co too low in energy beside many of their compounds, so one that has been made can seem unstable, most of all where that element is among its competing phases.", "r²SCAN can give a metal moments that are too large, or that the real one lacks, and can choose the wrong order."], "values": {"replaces": "Co", "site": ["Co", "2a", 0, 0, 0], "heat_of_solution_from_its_element_eV": -0.48, "chemical_potential_of_the_replaced_atom_for_that_heat_from_its_element_eV": -0.14, "heat_of_solution_at_saturation_eV": 0.59, "change_of_volume_Å3_per_solute_atom": 7.6}, "structure": {"cell": {"a": 4.045, "b": 12.151, "c": 2.857}, "sites": [["Co", "2a", 0, 0, 0], ["Co", "4i", 0, 0.3396, 0], ["Ga", "4j", 0, 0.1706, 0.5], ["Ge", "2c", 0.5, 0, 0.5]], "relaxed_in": "r²SCAN", "starting_structure": "a calculated one from the Alexandria database"}, "ground_state": {"method": "r²SCAN", "program": "dft", "energy_above_hull_meV_per_atom": 56, "magnetic_order": "ferromagnetic"}, "notes_on_the_results": {"notes": ["Its heat of solution on Co1 is −0.48 eV, counted from fcc Pd (space group Fm-3m, ferromagnetic in r²SCAN, unlike the real metal; the moments lower that metal by about 10 meV per Pd atom), so dissolving it gives off heat. By these energies the host lies above a mixture of other phases, and so can't grow in equilibrium. The conditions that those would set stand in for its growth, and of them the one that favours the solute most is taken, with a chemical potential, counted from the element at 0 K, of −0.14 eV for Co, in equilibrium with solid CoGa from the Materials Project and solid CoGa₂ (structure by analogy). The heat would be −0.43 eV on Co2, −0.11 eV on Ge and 0.15 eV on Ga, in the growth that favours each. So those differences needn't be site preferences. The Pd prefers the site of Co1 to that of Ge by 0.52 eV where the host is grown poorest in Co, and the site of Co1 to that of Ge by 0.23 eV where it is poorest in Ge or Ga. At saturation the heat on Co1 is 0.59 eV, with chemical potentials, counted from the elements at 0 K, of −0.93 eV for Pd and 0.00 eV for Co, in equilibrium with solid CoGa from the Materials Project and solid PdGa from the Materials Project. The higher the heat at saturation, the less dissolves. The host lies 56 meV per atom above its competing phases of other formulas, and is taken as level with them for the chemical potentials, which is a convention: setting them by the host and some of those phases could move a heat by many times that much.", "With the Pd on Co1, relaxing moves the nearest atoms: 4 Ge by 0.11 Å outwards; 4 Ga by 0.08 Å outwards; 6 Co by 0.02 Å inwards. The Pd stays on the site, and as nearest neighbours has 4 Ga at 2.59 Å, 4 Ge at 2.59 Å and 6 Co at 2.79 to 2.85 Å. By the cell's stress and the host's bulk modulus, each atom of Pd would swell the crystal by 7.6 Å³, or 65% of a mean atom's volume. For the fixed cell's strain, 0.03 eV has been taken off its energy there. For a large misfit, larger cells changed the heats by up to 0.2 eV in our three tests, and may change them by more. The Pd has next to no moment. It changes the crystal's net moment by +0.36 μB.", "On Co2 the Pd would change the volume by +7.3 Å³, has next to no moment, and has 6 Ga at 2.56 Å, 2 Ge at 2.58 Å and 6 Co at 2.84 to 2.90 Å. On Ge it would change the volume by +2.6 Å³, has a moment of 0.16 μB along the host's, and has 8 Co at 2.55 to 2.58 Å, 4 Ga at 2.80 Å and 2 Ge at 2.80 Å. On Ga it would change the volume by +3.2 Å³, has a moment of 0.16 μB along the host's, and has 8 Co at 2.56 to 2.59 Å, 4 Ga at 2.72 to 2.82 Å and 2 Ge at 2.87 Å.", "No site between the atoms was calculated. Each cell was relaxed again after the Pd had been pushed 0.3 Å off its place, so that no symmetry could hold it. That gained no more than 0.02 eV. A lower form may still have been missed. Zero-point motion and the entropy of vibrations are left out."]}, "run_times": {"this_property": ["Choice of a supercell: 3 s on 16 vCPUs (Intel Xeon).", "r²SCAN single point, 15 runs (spin-polarised): from 13 s (6 atoms, 2,304 k-points) to 7.8 min (72 atoms, 192 k-points) on 16 vCPUs, summing to 40 min.", "r²SCAN relaxation in a fixed cell, 12 runs (72 atoms, 3×3×3 k-mesh, spin-polarised): from 65 s (4 steps) to 6.0 min (5 steps) on 16 vCPUs, summing to 40 min.", "Together these used 21 vCPU-hours.", "Its runs, timed or not, include those on the perfect crystal, but not any shared ones behind its elements' energies and its competing phases."]}}